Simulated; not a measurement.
{"formula": "CsSnI3", "space_group": "Pnma", "property": "relaxed structure and ground state", "method": {"name": "rev-vdW-DF2", "program": "VASP 6.6.1", "in_general": "The crystal is relaxed with density functional theory in VASP, a plane-wave PAW code, using rev-vdW-DF2, a nonlocal van der Waals functional, with spin. DFT starts from a learned potential's guess (PET-MAD or PET-OMat) where that lies near the starting structure, and from the starting structure too where the guess goes far. A few collinear magnetic orders are tried wherever a moment survives, and the relaxation keeps the starting symmetry unless such an order lowers it. All this is at 0 K, for perfectly ordered crystals, without zero-point energy, spin–orbit coupling or a Hubbard U. VASP gives the energies, forces and stresses, and our own optimiser moves the atoms and the cell, with the stress corrected for the finite cutoff.", "caveats": ["Spin–orbit coupling, which is left out, may narrow this gap. In our tests on 207 iodides, pooled over methods from PBE and r²SCAN to hybrids and G₀W₀, it took 0.2 eV off the gap in the median, and up to 0.5.", "Two forms have this group. This is the yellow one, and the black perovskite is calculated apart."]}, "structure": {"cell": {"a": 10.415, "b": 4.733, "c": 17.681}, "sites": [["Cs", "4c", 0.0842, 0.25, 0.1704], ["Sn", "4c", 0.3421, 0.25, 0.9388], ["I", "4c", 0.2024, 0.25, 0.7886], ["I", "4c", 0.3372, 0.25, 0.5003], ["I", "4c", 0.4668, 0.25, 0.1161]], "relaxed_in": "rev-vdW-DF2", "starting_structure": "a measured one from the Crystallography Open Database", "before_relaxation": {"space_group": "Pnma", "cell": {"a": 10.349, "b": 4.763, "c": 17.684}, "sites": [["Cs", "4c", 0.0862, 0.25, 0.1696], ["Sn", "4c", 0.343, 0.25, 0.937], ["I", "4c", 0.204, 0.25, 0.7913], ["I", "4c", 0.3334, 0.25, 0.4993], ["I", "4c", 0.4694, 0.25, 0.1182]]}}, "values": {"volume_Å3_per_atom": 43.57, "density_g_per_cm3": 4.82, "formation_energy_eV_per_atom": -0.991, "band_gap_eV": 2.0, "least_direct_gap_eV": 2.07, "magnetic_order": "none"}, "measured": ["Measured at 300 K: a = 10.349 Å, b = 4.763 Å and c = 17.684 Å (Chung et al., Journal of the American Chemical Society, 2012; COD 4117956). The relaxed volume is the same. In the measured cell, the relaxed fractional coordinates put every atom within 0.06 Å of its measured place."], "notes_on_the_results": {"notes": ["Relaxed CsSnI₃: space group Pnma, 20 atoms in the primitive cell, 43.57 Å³ per atom, 4.82 g/cm³", "Neighbours: Cs has 9 I at 3.86 to 4.10 Å. Sn has 6 I at 3.03 to 3.39 Å [SnI₆ octahedron, uneven bonds, angles 85 to 95°]. I1 has 1 Sn at 3.03 Å and 4 Cs (2 at 3.86 and 2 at 3.88 Å). I2 has 2 Sn at 3.21 Å (95° apart) and 3 Cs (2 at 3.91 and 1 at 3.97 Å). I3 has 3 Sn (2 at 3.24 and 1 at 3.39 Å) and 2 Cs at 3.97 and 4.10 Å.", "Formation energy: −0.991 eV per atom, from bcc Cs (space group Im-3m), grey Sn (space group Fd-3m) and solid I₂ (space group Cmce).", "Magnetism: no moments survive from a start with parallel spins.", "Band gap (rev-vdW-DF2): 2.00 eV, indirect, from a point near k = (0, 0.17, 0) to the zone-boundary point k = (0.5, 0, 0.5). The least direct gap is 2.07 eV, at a point near k = (0.4, 0, 0). Spin–orbit coupling, which is left out, may narrow this gap. In our tests on 207 iodides, pooled over methods from PBE and r²SCAN to hybrids and G₀W₀, it took 0.2 eV off the gap in the median, and up to 0.5. Here k is in the reciprocal axes of the conventional cell."]}, "run_times": {"this_calculation": ["VASP, rev-vdW-DF2 single point (20 atoms, 6 k-points, spin-polarised, light settings): 77 s on 32 vCPUs (AMD EPYC).", "The learned potential PET-OMat, finite-difference Hessian to precondition DFT's relaxation, 2 runs (20 atoms): 10 to 11 s each on 4 vCPUs (Intel Xeon).", "VASP, rev-vdW-DF2 relaxation, 2 runs (20 atoms): 5.7 min (6 k-points, 5 steps) and 8.4 min (30 k-points, 3 steps) on 32 vCPUs (AMD EPYC).", "VASP, rev-vdW-DF2 single point with band energies (20 atoms, 12 k-points, bands at 65 k-points): 9.2 min on 32 vCPUs (AMD EPYC).", "Together these used 13 vCPU-hours."]}}